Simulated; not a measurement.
{"formula": "Bi", "space_group": "R-3m", "property": "sound speeds, the Debye temperature, and rough estimates of the thermal conductivity", "method": {"name": "Christoffel's equation for sound, starting from the crystal as relaxed in vdW-DF3-opt2", "program": "VASP 6.6.1", "run_in": "vdW-DF3-opt2", "by_quantity": ["Debye temperature, longitudinal speed of sound, transverse speed of sound: vdW-DF3-opt2, from the elastic constants"], "in_general": "The elastic constants, from strained cells in the ground state's own method, give the speeds and the Debye temperature. Cahill's model gives the conductivity of a glass, and Slack's formula a rough one for the crystal, with no scattering calculated and the anharmonicity guessed from Poisson's ratio. In our test on 51 measured crystals, with r²SCAN's elastic constants, Slack's was typically off by a factor of 2.6, either way. The ground state's own program gives the stresses. Our own scripts fit the elastic constants to them, and apply the published formulas."}, "structure": {"cell": {"a": 4.566, "c": 11.836}, "sites": [["Bi", "6c", 0, 0, 0.2352]], "relaxed_in": "vdW-DF3-opt2", "starting_structure": "a measured one from the Crystallography Open Database"}, "values": {"longitudinal_sound_speed_of_a_polycrystal_in_km/s": 2.41, "shear_sound_speed_of_a_polycrystal_in_km/s": 1.29, "Debye_mean_of_the_sound_speeds_in_km/s": 1.38, "highest_sound_speed_in_any_direction_in_km/s": 2.9, "lowest_sound_speed_in_any_direction_in_km/s": 0.97, "acoustic_impedance_of_a_polycrystal_in_MRayl": 23.5, "Debye_temperature_from_the_elastic_constants_in_K": 125, "least_lattice_thermal_conductivity_at_300_K_by_Cahill's_model_in_W/(m_K)": 0.25, "lattice_thermal_conductivity_at_300_K_by_Slack's_formula_in_W/(m_K)": 2.9}, "notes_on_the_results": {"notes": ["Sound, from the elastic constants by VASP's vdW-DF3-opt2: in a polycrystal 2.41 km/s lengthwise and 1.29 in shear, from a bulk modulus of 34.8 GPa, a shear modulus of 16.3 GPa and a density of 9.74 g/cm³. Its acoustic impedance is 23.5 MRayl.", "The three waves' speeds in km/s are 2.78, 1.80 and 0.97 along a; 1.97, 1.23 and 1.23 along c. Over all directions they range from 0.97 to 2.90.", "Debye temperature: 125 K, from a mean speed of 1.38 km/s, which is over the single crystal's directions and weights the slowest waves most.", "Cahill's model gives 0.25 W/(m K) at 300 K for the conductivity that its lattice would have as a glass, which is roughly the least that it could have.", "Slack's formula gives 2.9 W/(m K) at 300 K, for 2 atoms in the primitive cell and a Grüneisen parameter of 1.76, which is only guessed from Poisson's ratio, 0.30. No scattering of phonons was calculated."]}, "run_times": {"this_calculation": ["The learned potential PET-OMat, finite-difference Hessian to precondition DFT's relaxation, 4 runs (2 atoms): 8 s each on 4 vCPUs (AMD EPYC), summing to 32 s.", "VASP, vdW-DF3-opt2 relaxation in a fixed cell for the elastic constants, 4 runs (2 atoms, 18×18×18 k-mesh): from 7.1 min (4 steps) to 20 min (3 steps) on 16 vCPUs, summing to 45 min.", "Together these used 12 vCPU-hours."]}}